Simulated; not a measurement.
{"formula": "La2RhPt3Ga4", "space_group": "P-4m2", "property": "relaxed structure and formation energy", "method": {"name": "r²SCAN", "program": "dft", "known_error": "On alloys and other crystals with few anions or none in our tests, it missed measured formation enthalpies by 0.05 eV per atom and volumes by 1.5% on average. Its competing phases and elements may have used any of our builds. Put on one zero, their energies agreed within 0.13 meV per atom in nine of ten, but about one magnetic run in fifty ended in another state."}, "notes": ["A learned potential took the relaxation's first steps, and DFT finished it. No distortion of lower symmetry was looked for, except any that an order of spins or orbitals brings, so the crystal may be unstable against one.", "The values with spin–orbit coupling rest on a further run, with no atom moved. All the others leave it out.", "The hull is built from a list of measured and predicted phases of these elements, in the same method. Most of those were relaxed by a learned potential and then loosely by DFT, which in a few left the potential's cell as it was.", "In our tests the cohesive energies of 22 transition metals missed by 0.4 eV per atom on average, and a compound carries its elements' errors in proportion.", "The states at the Fermi level are averaged over about 0.1 eV.", "A label such as Pt1 counts that element's sites, in the structure's order.", "The formation energy is relative to double hcp La, fcc Rh, fcc Pt and α-Ga.", "Our list of phases has no other structure of this formula, so none was compared."], "values": {"formation_energy_eV_per_atom": -1.055, "energy_above_hull_meV_per_atom": 0, "cohesive_energy_eV_per_atom": 5.22, "band_gap_eV": 0.0, "states_at_fermi_level_per_eV_per_atom": 0.63, "unenhanced_sommerfeld_coefficient_mJ_per_K2_per_mol_of_atoms": 1.47, "density_g_per_cm3": 10.73, "volume_Å3_per_atom": 19.27, "magnetic_order": "none", "formation_energy_with_spin_orbit_eV_per_atom": -1.046, "band_gap_with_spin_orbit_eV": 0.0, "states_at_fermi_level_with_spin_orbit_per_eV_per_atom": 0.57, "dimensions_of_bonding": 3, "is_polar": false, "nearest_neighbours_Å": {"Pt–Ga": 2.51, "Rh–Ga": 2.51, "La–Pt": 3.28}, "neighbours": {"La": "6 Pt (4 at 3.28 and 2 at 3.38 Å), 8 Ga (4 at 3.31 and 4 at 3.37 Å) and 2 Rh at 3.38 Å", "Rh": "4 Ga at 2.51 Å, 4 Pt at 3.05 Å and 4 La at 3.38 Å [distorted cuboctahedron]", "Pt1": "4 Ga at 2.51 Å, 4 Rh at 3.05 Å and 4 La at 3.38 Å [distorted cuboctahedron]", "Pt2": "5 Ga (1 at 2.51 and 4 at 2.56 Å) and 4 La at 3.28 Å", "Ga1 and Ga2": "4 Pt at 2.56 Å, 4 Ga at 3.05 Å and 4 La at 3.37 Å [distorted cuboctahedron]", "Ga3": "3 Pt at 2.51 Å, 2 Rh at 2.51 Å and 4 La at 3.31 Å"}, "lowest_mixture_of_other_formulas": [{"formula": "LaPt2Ga2", "space_group": "P4/nmm", "share_of_atoms": 0.5, "formation_energy_eV_per_atom": -1.074, "structure_is_by_analogy": true}, {"formula": "LaRhPtGa2", "space_group": "P4/nmm", "share_of_atoms": 0.5, "formation_energy_eV_per_atom": -1.026, "structure_is_from": "OQMD"}], "energy_above_that_mixture_meV_per_atom": -5}, "structure": {"cell": {"a": 4.31, "c": 10.372}, "sites": [["La", "2g", 0, 0.5, 0.2505], ["Rh", "1a", 0, 0, 0], ["Pt", "1b", 0.5, 0.5, 0], ["Pt", "2g", 0, 0.5, 0.6327], ["Ga", "1c", 0.5, 0.5, 0.5], ["Ga", "1d", 0, 0, 0.5], ["Ga", "2g", 0, 0.5, 0.875]], "relaxed_in": "r²SCAN", "before_relaxation": {"source": "a calculated one from the Alexandria database", "space_group": "P-4m2", "cell": {"a": 4.329, "c": 10.477}, "sites": [["La", "2g", 0, 0.5, 0.2509], ["Rh", "1a", 0, 0, 0], ["Pt", "1b", 0.5, 0.5, 0], ["Pt", "2g", 0, 0.5, 0.6328], ["Ga", "1c", 0.5, 0.5, 0.5], ["Ga", "1d", 0, 0, 0.5], ["Ga", "2g", 0, 0.5, 0.8741]]}}, "notes_on_the_results": {"notes": ["The relaxed crystal is itself among the listed phases, one from Alexandria.", "No lower state came from starting with parallel or opposed spins."]}, "run_times": {"relaxation_and_ground_state": ["The learned potential PET-MAD, first guess at the structure, which DFT may not use (10 atoms): 13 s on 4 vCPUs (AMD EPYC).", "r²SCAN single point, 8 runs (10 atoms): from 14 s (192 k-points, light settings) to 39 s (192 k-points, spin-polarised, light settings) on 4 vCPUs (AMD EPYC), summing to 3.5 min.", "r²SCAN single point, 4 runs (20 atoms, spin-polarised, light settings): from 17 s (98 k-points) to 26 s (96 k-points) on 16 vCPUs (AMD EPYC), summing to 85 s.", "r²SCAN relaxation (10 atoms, 196 k-points, 6 steps): 43 s on 4 vCPUs (AMD EPYC).", "r²SCAN relaxation (10 atoms, 486 k-points, 4 steps): 17 s on 16 vCPUs (AMD EPYC).", "r²SCAN single point with band energies (10 atoms, 256 k-points, bands at 115 k-points): 13 s on 16 vCPUs (AMD EPYC).", "r²SCAN single point with density of states (10 atoms, 147 k-points, 1,176-point k-mesh for the density of states): 16 s on 16 vCPUs (AMD EPYC).", "r²SCAN+SOC single point with density of states (10 atoms, 147 k-points, 1,176-point k-mesh for the density of states): 45 s on 16 vCPUs (AMD EPYC).", "Together these used 65 vCPU-minutes."]}}